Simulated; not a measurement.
{"formula": "LaAu11Sn", "space_group": "C2/m", "property": "Bader charges", "method": {"name": "r²SCAN, with Bader's analysis of the density", "program": "our DFT code", "known_error": "In our tests on over 100 crystals, our DFT code's and VASP's mean charges of an element differed by 0.01 e in the median, and by about 0.3 e at most, in perchlorates, where our DFT code's match a calculation with all the electrons."}, "notes": ["Sites are numbered by element in the order of the structure's list, and are given only where an element's atoms differ by 0.05 e or more.", "A Bader charge is not an oxidation state: in a salt it's usually smaller, and in an alloy it also counts how the atoms share the space.", "Our own script averages the atoms' charges, and gives any maximum of the density on a bond between two like atoms of a non-metal or metalloid to those atoms.", "Electrons between the atoms, as in an electride, count as an atom's unless the density has a maximum there.", "The values leave out spin–orbit coupling."], "structure": {"cell": {"a": 5.555, "b": 12.773, "c": 7.767, "beta": 111.17}, "sites": [["La", "2a", 0, 0, 0], ["Au", "2c", 0, 0, 0.5], ["Au", "4e", 0.25, 0.25, 0], ["Au", "8j", 0.105, 0.3926, 0.2124], ["Au", "8j", 0.1666, 0.1774, 0.338], ["Sn", "2d", 0, 0.5, 0.5]], "relaxed_in": "r²SCAN", "starting_structure": "a calculated one from the Alexandria database"}, "values": {"mean_charges_e": {"La": 1.82, "Au": -0.24, "Sn": 0.85}, "charges_of_unlike_sites_e": {"Au1": -0.26, "Au2": -0.16, "Au3": -0.28, "Au4": -0.24}, "mean_basin_volumes_Å3": {"La": 21.6, "Au": 19.9, "Sn": 16.6}}, "ground_state": {"method": "r²SCAN", "program": "our DFT code", "energy_above_hull_meV_per_atom": 49, "magnetic_order": "none"}, "run_times": {"this_property": ["Our DFT code, r²SCAN single point with Bader charges (13 atoms, 375 k-points): 14 s on 16 vCPUs (AMD EPYC)."]}}